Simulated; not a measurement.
{"formula": "Hg3GaI", "space_group": "P1", "property": "orbital make-up of the electronic states", "method": {"name": "r²SCAN+rVV10, with Löwdin's projections of the states", "program": "our DFT code", "known_error": "In our tests on 61 crystals, our DFT code and VASP agreed within 0.05 eV on a centre and 1 point on a share nine times in ten, but another choice of orbitals often changes a share by 10 to 60% of itself, and typically moves a centre by 0.1 eV, or by 0.3 for an early metal's d and 0.7 for a metal's p."}, "notes": ["Our DFT code projects the states on free atoms' orbitals, made orthogonal by Löwdin's method, and our own script averages over energy, so counts and shares are approximate.", "A shell's centre is the mean energy of the middle 80% of its filled states, over all its element's atoms, and its marks are the means around their 10% and 90% points. Its count includes its share of the bonds, so a formally empty shell has one too.", "Energies are from the Fermi level, and states are counted down to −17 eV. A shell may have gaps between its marks, so its centre is a mean and needn't be a level. Weight in a distant band can pull a mark far out, and the centre too.", "Densities of states are of both spins, and are converged to about 5%, except beside narrow peaks and in dips. Those at the Fermi level are averaged over about 0.1 eV, so beside a steep edge they take in its tail.", "These states are calculated without spin–orbit coupling, which would split Hg 5d and I 5p."], "caution": "Some of these results are doubtful; see the notes after them.", "structure": {"cell": {"a": 7.179, "b": 6.628, "c": 6.697, "alpha": 113.87, "beta": 98.11, "gamma": 98.25}, "sites": [["Hg", "1a", 0, 0, 0], ["Hg", "1a", -0.0228, 0.7166, 0.5339], ["Hg", "1a", 0.2145, 0.1126, 0.4774], ["Hg", "1a", 0.433, 1.1242, 1.1082], ["Hg", "1a", 0.6544, 0.7104, 1.0777], ["Hg", "1a", 0.8113, 1.1982, 0.4735], ["Ga", "1a", 0.556, 1.1408, 0.7264], ["Ga", "1a", 0.8403, 0.3792, 0.1087], ["I", "1a", 0.1599, 0.5369, 0.9711], ["I", "1a", 0.4894, 0.6708, 0.56]], "relaxed_in": "r²SCAN+rVV10", "starting_structure": "a calculated one from the Alexandria database"}, "values": {"filled_shells": {"Hg 5d": {"electrons_per_atom": 10.0, "centre_eV": -6.99, "lower_mark_eV": -7.7, "upper_mark_eV": -6.4}, "Ga 4s": {"electrons_per_atom": 1.6, "centre_eV": -5.76, "lower_mark_eV": -8.8, "upper_mark_eV": -1.1}, "Ga 4p": {"electrons_per_atom": 2.1, "centre_eV": null, "lower_mark_eV": null, "upper_mark_eV": -1.0}, "I 5p": {"electrons_per_atom": 5.4, "centre_eV": -2.91, "lower_mark_eV": -5.5, "upper_mark_eV": -1.5}}, "states_at_the_fermi_level_per_eV_per_atom": 0.18, "mean_states_per_eV_per_atom_in_ranges_from_the_fermi_level": {"−1.5 to 0 eV": 0.28, "−0.3 to 0 eV": 0.19, "0 to 0.3 eV": 0.19, "0 to 1.5 eV": 0.28}, "shares_at_the_fermi_level_percent": {"Ga 4p": 31, "Ga 4s": 12, "I 5p": 9, "Hg 5d": 2, "the rest": 46}, "states_at_the_fermi_level_per_eV_per_atom_of_its_element": {"Hg 5d": 0.007, "Ga 4s": 0.11, "Ga 4p": 0.28, "I 5p": 0.083}}, "ground_state": {"method": "r²SCAN+rVV10", "program": "our DFT code", "energy_above_hull_meV_per_atom": 70, "magnetic_order": "none"}, "notes_on_the_results": {"notes": ["Part of Ga 4p lies far down, among the s bands, which pull its lower mark down to −8.8 eV, and can pull its centre too, which comes out at −3.95 eV, so neither is given as a value.", "Within 1.5 eV of the Fermi level the density of states, per eV and atom and averaged over about 0.1 eV, is highest (0.48) at the lower end of that range. Within 1.5 eV of the Fermi level it is lowest (0.18) at −0.30 eV.", "The rest of the states lies in shells that aren't named, such as most elements' outer s, or in no orbital, as between the atoms. At the Fermi level it is so large that the named shells are a poor description. Most metals' empty p shells aren't projected on, so their neighbours' counts and shares take in part of that weight.", "The remaining notes are on the crystal's structure and ground state.", "The crystal's relaxation moved far from the starting structure."]}, "run_times": {"this_property": ["Our DFT code, r²SCAN+rVV10 single point with density of states (10 atoms, 180 k-points, 1,210-point k-mesh for the density of states): 6.7 min on 16 vCPUs (Intel Xeon)."]}}